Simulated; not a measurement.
{"formula": "Hf3Co2Zn3", "space_group": "P-62m", "property": "orbital make-up of the electronic states", "method": {"name": "r²SCAN, with Löwdin's projections of the states", "program": "our DFT code", "known_error": "In our tests on 61 crystals, our DFT code and VASP agreed within 0.05 eV on a centre and 1 point on a share nine times in ten, but another choice of orbitals often changes a share by 10 to 60% of itself, and typically moves a centre by 0.1 eV, or by 0.3 for an early metal's d and 0.7 for a metal's p."}, "notes": ["Our DFT code projects the states on free atoms' orbitals, made orthogonal by Löwdin's method, and our own script averages over energy, so counts and shares are approximate.", "A shell's centre is the mean energy of the middle 80% of its filled states, over all its element's atoms, and its marks are the means around their 10% and 90% points. Its count includes its share of the bonds, so a formally empty shell has one too.", "In our tests against measurement (in arXiv:1505.05245 and arXiv:2007.11150), r²SCAN put the d states of Zn and Cd 1.6 to 3.2 eV too high.", "Energies are from the Fermi level, and states are counted down to −12 eV, or −17 for Hf 5d and Zn 3d. A shell may have gaps between its marks, so its centre is a mean and needn't be a level. Weight in a distant band can pull a mark far out, and the centre too.", "Densities of states are of both spins, and are converged to about 5%, except beside narrow peaks and in dips. Those at the Fermi level are averaged over about 0.1 eV, so beside a steep edge they take in its tail.", "The rest of the states lies in shells that aren't named, such as most elements' outer s, or in no orbital, as between the atoms. Most metals' empty p shells aren't projected on, so their neighbours' counts and shares take in part of that weight.", "These states are calculated without spin–orbit coupling, which would split Hf 5d.", "The remaining notes are on the crystal's structure and ground state.", "r²SCAN puts the magnetic metals Cr, Fe and Co too low in energy beside many of their compounds, so one that has been made can seem unstable, most of all where that element is among its competing phases.", "r²SCAN can give a metal moments that are too large, or that the real one lacks, and can choose the wrong order."], "structure": {"cell": {"a": 6.844, "c": 3.185}, "sites": [["Hf", "3f", 0.4229, 0, 0], ["Co", "2d", "1/3", "2/3", 0.5], ["Zn", "3g", 0.7733, 0, 0.5]], "relaxed_in": "r²SCAN", "starting_structure": "a calculated one from the Alexandria database"}, "values": {"filled_shells": {"Hf 5d": {"electrons_per_atom": 3.4, "centre_eV": -2.37, "lower_mark_eV": -5.2, "upper_mark_eV": -0.4}, "Co 3d": {"electrons_per_atom": 7.9, "centre_eV": -2.1, "lower_mark_eV": -3.4, "upper_mark_eV": -1.0}, "Zn 3d": {"electrons_per_atom": 9.9, "centre_eV": -7.32, "lower_mark_eV": -7.6, "upper_mark_eV": -7.0}}, "states_at_the_fermi_level_per_eV_per_atom": 0.62, "mean_states_per_eV_per_atom_in_ranges_from_the_fermi_level": {"−1.5 to 0 eV": 0.72, "−0.3 to 0 eV": 0.6, "0 to 0.3 eV": 0.58, "0 to 1.5 eV": 0.56}, "shares_at_the_fermi_level_percent": {"Hf 5d": 50, "Co 3d": 18, "Zn 3d": 1, "the rest": 30}, "states_at_the_fermi_level_per_eV_per_atom_of_its_element": {"Hf 5d": 0.84, "Co 3d": 0.46, "Zn 3d": 0.015}}, "ground_state": {"method": "r²SCAN", "program": "our DFT code", "energy_above_hull_meV_per_atom": 55, "magnetic_order": "antiferromagnetic"}, "notes_on_the_results": {"notes": ["Within 1.5 eV of the Fermi level the density of states, per eV and atom and averaged over about 0.1 eV, is highest (1.56) at the lower end of that range. Within 1.5 eV of the Fermi level it is lowest (0.34) at +1.45 eV."]}, "run_times": {"this_property": ["Our DFT code, r²SCAN single point with density of states (8 atoms, 396 k-points, 2,541-point k-mesh for the density of states, spin-polarised): 82 s on 16 vCPUs (AMD EPYC)."]}}